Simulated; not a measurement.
{"formula": "C10H8N2O2", "space_group": "Pc", "property": "Bader charges", "method": {"name": "r²SCAN+rVV10, with Bader's analysis of the density", "program": "our DFT code", "known_error": "In our tests on over 100 crystals, our DFT code's and VASP's mean charges of an element differed by 0.01 e in the median, and by about 0.3 e at most, in perchlorates, where our DFT code's match a calculation with all the electrons."}, "notes": ["Sites are numbered by element in the order of the structure's list, and are given only where an element's atoms differ by 0.05 e or more.", "A Bader charge is not an oxidation state: in a salt it's usually smaller, and in an alloy it also counts how the atoms share the space.", "Our own script averages the atoms' charges, and gives any maximum of the density on a bond between two like atoms of a non-metal or metalloid to those atoms.", "The remaining notes are on the crystal's structure and ground state.", "In a crystal of molecules, the gap in r²SCAN+rVV10 was typically 35 to 45% narrower than by G₀W₀ in our tests."], "structure": {"cell": {"a": 3.896, "b": 6.602, "c": 15.661, "beta": 101.76}, "sites": [["C", "2a", 0, 0.0482, 0], ["C", "2a", 0.0077, 0.0429, 0.4201], ["C", "2a", 0.1304, 0.0681, 0.8497], ["C", "2a", 0.4437, 0.4021, 0.1919], ["C", "2a", 0.5456, 0.2777, 0.6857], ["C", "2a", 0.5745, 0.432, 0.1185], ["C", "2a", 0.7712, 0.2578, 0.5498], ["C", "2a", 0.7802, 0.3514, 0.4704], ["C", "2a", 0.8873, 0.0584, 0.5652], ["C", "2a", 0.9013, 0.2441, 0.4065], ["H", "2a", 0.0876, 0.2033, 0.0111], ["H", "2a", 0.2936, 0.3268, 0.8154], ["H", "2a", 0.3613, 0.2633, 0.2181], ["H", "2a", 0.5584, 0.1181, 0.6996], ["H", "2a", 0.631, 0.3284, 0.0702], ["H", "2a", 0.6858, 0.5047, 0.4571], ["H", "2a", 0.8963, 0.0111, 0.1282], ["H", "2a", 0.9105, 0.3156, 0.3447], ["O", "2a", 0.1455, 0.012, 0.28], ["O", "2a", 0.2179, 0.2588, 0.8684], ["N", "2a", 0.4261, 0.4147, 0.7331], ["N", "2a", 0.6412, 0.3627, 0.615]], "relaxed_in": "r²SCAN+rVV10", "starting_structure": "a measured one from the Crystallography Open Database"}, "values": {"mean_charges_e": {"C": 0.38, "H": 0.17, "O": -1.25, "N": -1.34}, "charges_of_unlike_sites_e": {"C1": -0.03, "C2": -0.01, "C3": 1.67, "C4": 0.42, "C5": 1.08, "C6": 0.33, "C7": 0.35, "C8": 0.0, "C9": -0.02, "C10": -0.01, "H1": 0.07, "H2": 0.64, "H3": 0.14, "H4": 0.16, "H5": 0.11, "H6": 0.08, "H7": 0.09, "H8": 0.1, "N1": -1.3, "N2": -1.38}, "mean_basin_volumes_Å3": {"C": 9.6, "H": 5.1, "O": 17.1, "N": 13.0}}, "ground_state": {"method": "r²SCAN+rVV10", "program": "our DFT code", "energy_above_hull_meV_per_atom": 205, "magnetic_order": "none"}, "notes_on_the_results": {"notes": ["The remaining notes are on the crystal's structure and ground state.", "Its volume ends 7% smaller than in the measured structure from which it began. The calculation leaves out thermal and zero-point expansion."]}, "run_times": {"this_property": ["Our DFT code, r²SCAN+rVV10 single point with Bader charges (44 atoms, 96 k-points): 43 s on 16 vCPUs (Intel Xeon)."]}}